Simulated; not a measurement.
{"material": "amorphous SiO₂/largely crystalline HfO₂ with an oxide layer of 50% Ac and 50% Tl, at 3.6×10¹⁴ cations/cm²", "family": "thinner and thicker dipole layers between amorphous silica and largely crystalline hafnia", "design": {"dopant": "Ac", "codopant": "Tl", "share": 50, "cations": 4}, "added_cations_1e14_per_cm2": {"Ac": 1.81, "Tl": 1.81}, "method": "Learned potentials made this structure. NEP89 quenched the two films, and PET-MAD relaxed them, and then, with every mass set to 25 u, melted the middle of the stack at 5000 K, held it at 3200 K for 4.5 ps, cooled it to 1400 K in 9 ps and then to 100 K, and relaxed it. r²SCAN at 500 eV (PAW, Γ point, dipole correction) then relaxed it for up to 12 steps, towards 0.12 eV/Å. Atoms tagged 0 stayed where the potentials put them, and those tagged 2 moved as one body. The undoped stacks' and crystalline oxides' values were calculated beforehand in the DFT code, with the same PAW files. A threshold shift is the vacuum step of a blank, which is the same stack with a layer of HfO₂, less this stack's. The blank's layer has as many cations as this one. What HSE06 adds to the blank is taken from a blank with eight. No cell was tested for whether bonds still join the silica to the hafnia.", "check_against_measurements": "At this dose the method failed its check. With La, Al and Y, mean shifts from the blank were 0.165 V off, where predicting no shift gives 0.166, though the three came out in the measured order. From the stack with no layer, which wasn't the check's zero, they were 0.05 V off. The measured values were interpolated or scaled from other doses, and the other elements and quantities are unchecked at this one. No measured shift was compared for Ac. No measured shift was compared for Tl.", "limits": "There is no silicon channel, gate metal or fixed charge, and the layer was put at the interface by hand. The potentials have no explicit long-range electrostatics. PET-MAD's energies favour large dipoles more than r²SCAN's do, so it probably exaggerates differences between layers. The slab's free faces can set its gap. The melt's height is fixed by an assumed volume for each oxide, which the added thickness mostly repeats.", "note": "This is one small glass. Its step scatters from glass to glass by 0.6 to 1.2 V, depending on the layer, so only the mean of many is a prediction. A state's shares are as the DFT code divides it among the atoms, and another division would give other shares.", "zero_of_the_shifts": "The blank only adds HfO₂ to HfO₂, which should shift nothing, yet its vacuum step lies 0.21 ± 0.05 V from that of the stack with no layer, for an unknown cause. So the zero of these shifts is unsure by about that much, and those from the blank were mostly more negative than the measured ones.", "threshold_shift_of_all_cells_V": {"mean": -0.551, "standard_error": 0.073, "cells": 127, "mean_from_the_stack_with_no_layer": -0.332}, "r2SCAN": {"vacuum_step_hafnia_less_silica_eV": -1.153, "slab_gap_eV": 3.821, "highest_filled_state_shares": {"O": 0.86, "Si": 0.03, "Hf": 0.01, "Tl": 0.08, "Ac": 0.01}, "lowest_empty_state_shares": {"O": 0.39, "Si": 0.02, "Hf": 0.36, "Tl": 0.23, "Ac": 0.0}, "threshold_shift_V": 0.494, "largest_force_left_eV_per_angstrom": 1.026, "dopants": {"Ac": {"effective_coordination_number": 5.44, "oxygen_bond_angstrom": 2.489, "share_of_its_oxygens_on_Si": 0.75, "share_of_its_oxygens_on_Hf": 0.42}, "Tl": {"effective_coordination_number": 4.75, "oxygen_bond_angstrom": 2.777, "share_of_its_oxygens_on_Si": 0.77, "share_of_its_oxygens_on_Hf": 0.31}}, "Si_O_Si_bridges": 43, "oxygens_on_one_Si": 10, "O_O_bonds": 0}, "structure_from_the_learned_potentials": {"cell_angstrom": [10.5, 10.5, 28.0], "elements": "O O Si O O Si O O O O Si Si O Si O O Si Si Si O Si O O O Si Si O O O O Si Si O O O O Si O O O O O Si O Si Si O Si O O O O Si O O O O O O O O Si O Si Si Si O O Si O O O O O Hf O O O O O O Hf Hf Hf Hf O Hf Hf O O O O O O O Hf O Hf O O O O O O Hf O Hf Hf O O Hf O Hf O O O O O Hf Hf Hf O O Hf O O O Hf O O O Hf Hf O O Hf O O O O Hf Hf O O Tl Ac O O Ac O Tl O", "tags": "10011100110111100111001010010100011010000001010000110001011001111111010121122121211112211111222221211221122211222122111111112222111221221211222211111111", "positions_angstrom": [[1.695, 5.469, 11.734], [4.109, 6.675, 7.399], [1.584, 4.051, 7.922], [9.01, 9.444, 12.189], [5.202, 7.205, 10.704], [2.611, 4.446, 10.887], [2.352, 7.379, 5.646], [8.678, 5.124, 7.539], [4.223, 1.711, 10.276], [8.742, 3.502, 9.645], [1.629, 8.667, 6.366], [1.057, 6.146, 13.09], [0.986, 10.219, 12.72], [1.692, 8.969, 9.547], [6.521, 10.224, 12.342], [1.655, 8.47, 7.992], [7.398, 9.168, 8.455], [4.228, 8.44, 10.896], [7.836, 10.234, 11.388], [5.475, 3.05, 12.266], [3.836, 0.393, 6.224], [2.869, 3.189, 7.454], [3.077, 3.714, 14.808], [0.127, 3.354, 7.758], [3.082, 5.338, 15.175], [7.943, 5.652, 6.175], [7.91, 9.407, 5.355], [0.308, 8.886, 10.384], [6.96, 10.434, 7.535], [2.74, 8.037, 10.387], [5.672, 6.67, 7.819], [6.789, 10.482, 5.914], [5.194, 10.15, 5.674], [2.228, 0.002, 9.582], [4.262, 8.881, 12.473], [5.534, 3.272, 6.58], [0.104, 9.097, 12.02], [0.074, 8.82, 5.878], [6.182, 8.06, 8.514], [6.534, 6.389, 6.487], [7.602, 4.289, 5.303], [2.514, 9.981, 5.972], [3.943, 3.288, 6.224], [4.682, 9.714, 9.99], [9.007, 8.393, 6.081], [5.124, 10.106, 13.157], [3.984, 0.674, 7.829], [2.973, 6.073, 6.393], [8.116, 2.613, 7.206], [3.692, 1.853, 5.47], [0.096, 2.214, 11.085], [1.802, 4.243, 9.518], [9.042, 3.619, 8.053], [3.614, 4.779, 5.57], [7.008, 1.477, 5.27], [4.115, 4.904, 10.614], [8.846, 6.849, 5.528], [2.814, 3.094, 11.853], [8.697, 3.297, 12.401], [8.65, 8.45, 7.679], [5.913, 5.393, 8.787], [3.782, 0.438, 9.403], [8.116, 1.232, 10.902], [9.054, 2.559, 10.99], [4.24, 2.197, 11.836], [5.54, 5.638, 10.409], [0.421, 7.613, 12.719], [6.75, 5.32, 11.384], [7.038, 2.917, 6.04], [7.694, 9.417, 9.994], [1.665, 5.462, 7.144], [4.142, 0.925, 12.909], [0.499, 6.045, 22.724], [4.656, 5.771, 15.238], [2.966, 4.348, 18.576], [8.14, 7.787, 20.715], [5.419, 0.791, 20.91], [0.448, 1.798, 15.408], [8.184, 2.535, 22.67], [3.752, 9.553, 18.994], [0.494, 2.546, 22.729], [5.269, 9.424, 16.733], [2.894, 7.678, 18.595], [0.279, 6.121, 17.443], [5.557, 6.001, 17.107], [0.492, 9.548, 22.73], [6.892, 4.286, 22.297], [7.937, 7.615, 18.542], [9.201, 9.399, 19.06], [6.605, 7.807, 16.986], [7.184, 4.95, 16.598], [6.0, 2.599, 15.084], [8.14, 4.284, 20.712], [8.184, 9.532, 22.676], [5.419, 4.291, 20.907], [1.642, 7.797, 22.301], [0.169, 0.793, 20.913], [2.958, 0.934, 18.586], [2.89, 7.802, 20.714], [3.987, 2.547, 19.183], [6.535, 10.082, 18.139], [8.14, 0.783, 20.717], [5.419, 7.794, 20.909], [9.896, 4.268, 17.151], [4.386, 2.634, 15.967], [0.167, 7.796, 20.914], [4.304, 2.542, 21.196], [6.89, 7.787, 22.3], [4.083, 7.844, 16.987], [6.884, 2.667, 18.307], [1.64, 0.796, 22.304], [8.189, 6.031, 22.67], [9.555, 2.54, 21.198], [9.38, 2.501, 19.042], [5.743, 2.539, 22.724], [2.935, 9.548, 22.675], [4.169, 6.077, 18.959], [1.942, 2.775, 17.805], [8.032, 4.308, 18.351], [10.255, 9.518, 17.42], [0.08, 2.277, 17.216], [9.1, 0.685, 17.076], [1.099, 0.39, 18.011], [7.81, 1.012, 18.64], [2.89, 4.294, 20.711], [2.94, 6.046, 22.665], [2.937, 2.549, 22.673], [9.557, 6.04, 21.198], [1.57, 5.922, 18.942], [6.823, 5.962, 18.861], [2.34, 6.335, 14.105], [9.553, 9.543, 21.202], [6.888, 0.786, 22.302], [9.357, 7.679, 17.008], [5.746, 6.04, 22.721], [4.307, 6.043, 21.192], [9.358, 6.09, 18.995], [0.169, 4.291, 20.913], [2.206, 5.467, 16.589], [1.268, 8.111, 17.52], [1.644, 4.294, 22.299], [4.302, 9.543, 21.2], [5.742, 9.539, 22.728], [2.89, 0.8, 20.718], [8.928, 6.179, 10.488], [0.662, 2.722, 13.292], [4.515, 4.129, 17.265], [4.062, 0.768, 16.845], [6.878, 4.238, 13.605], [0.049, 5.099, 13.735], [2.12, 9.458, 14.579], [5.321, 9.801, 14.74]]}, "structure_after_r2SCAN": {"cell_angstrom": [10.5, 10.5, 28.0], "elements": "O O Si O O Si O O O O Si Si O Si O O Si Si Si O Si O O O Si Si O O O O Si Si O O O O Si O O O O O Si O Si Si O Si O O O O Si O O O O O O O O Si O Si Si Si O O Si O O O O O Hf O O O O O O Hf Hf Hf Hf O Hf Hf O O O O O O O Hf O Hf O O O O O O Hf O Hf Hf O O Hf O Hf O O O O O Hf Hf Hf O O Hf O O O Hf O O O Hf Hf O O Hf O O O O Hf Hf O O Tl Ac O O Ac O Tl O", "tags": "10011100110111100111001010010100011010000001010000110001011001111111010121122121211112211111222221211221122211222122111111112222111221221211222211111111", "positions_angstrom": [[1.414, 5.119, 11.886], [4.109, 6.675, 7.399], [1.584, 4.051, 7.922], [9.052, 9.449, 12.17], [5.252, 7.21, 10.75], [2.56, 4.444, 10.89], [2.352, 7.379, 5.646], [8.678, 5.124, 7.539], [4.401, 1.573, 10.277], [8.712, 3.492, 9.622], [1.629, 8.667, 6.366], [1.115, 6.164, 13.188], [1.055, 10.209, 12.57], [1.703, 8.942, 9.541], [6.527, 10.137, 12.251], [1.655, 8.47, 7.992], [7.398, 9.168, 8.455], [4.218, 8.401, 10.841], [7.878, 10.254, 11.378], [5.525, 3.157, 12.131], [3.836, 0.393, 6.224], [2.869, 3.189, 7.454], [3.17, 3.52, 14.266], [0.127, 3.354, 7.758], [3.305, 5.113, 14.689], [7.943, 5.652, 6.175], [7.91, 9.407, 5.355], [0.3, 8.84, 10.331], [6.96, 10.434, 7.535], [2.73, 7.961, 10.361], [5.672, 6.67, 7.819], [6.789, 10.482, 5.914], [5.194, 10.15, 5.674], [2.272, -0.036, 9.627], [4.175, 8.981, 12.368], [5.534, 3.272, 6.58], [0.135, 9.075, 11.957], [0.074, 8.82, 5.878], [6.182, 8.06, 8.514], [6.534, 6.389, 6.487], [7.602, 4.289, 5.303], [2.514, 9.981, 5.972], [3.943, 3.288, 6.224], [4.698, 9.602, 9.869], [9.007, 8.393, 6.081], [5.163, 10.077, 13.083], [3.984, 0.674, 7.829], [2.973, 6.073, 6.393], [8.116, 2.613, 7.206], [3.692, 1.853, 5.47], [0.115, 2.003, 10.82], [1.778, 4.322, 9.504], [9.042, 3.619, 8.053], [3.614, 4.779, 5.57], [7.008, 1.477, 5.27], [4.018, 5.06, 10.667], [8.846, 6.849, 5.528], [2.874, 2.994, 11.627], [9.055, 3.448, 12.285], [8.65, 8.45, 7.679], [5.913, 5.393, 8.787], [3.825, 0.374, 9.386], [8.06, 1.319, 11.074], [9.133, 2.549, 10.915], [4.351, 2.216, 11.766], [5.531, 5.637, 10.418], [0.485, 7.591, 12.674], [6.804, 5.318, 11.306], [7.038, 2.917, 6.04], [7.761, 9.501, 9.955], [1.665, 5.462, 7.144], [4.273, 1.014, 12.98], [0.542, 5.723, 22.13], [4.898, 5.453, 14.713], [2.988, 4.02, 17.973], [8.183, 7.464, 20.122], [5.462, 0.469, 20.317], [0.651, 1.314, 14.991], [8.227, 2.213, 22.076], [3.839, 9.221, 18.326], [0.537, 2.223, 22.135], [5.212, 9.083, 16.536], [2.804, 7.26, 17.992], [0.253, 5.791, 16.616], [5.569, 5.689, 16.683], [0.535, 9.226, 22.137], [6.935, 3.964, 21.703], [7.942, 7.384, 17.947], [9.32, 9.071, 18.478], [6.569, 7.484, 16.444], [7.259, 4.685, 16.099], [6.254, 2.294, 14.726], [8.183, 3.962, 20.118], [8.227, 9.21, 22.082], [5.462, 3.969, 20.313], [1.685, 7.474, 21.708], [0.212, 0.471, 20.319], [2.953, 0.654, 18.026], [2.932, 7.48, 20.121], [4.016, 2.242, 18.613], [6.704, 9.528, 17.848], [8.182, 0.461, 20.123], [5.462, 7.472, 20.315], [9.894, 3.867, 16.568], [4.53, 2.294, 15.33], [0.21, 7.474, 20.321], [4.347, 2.22, 20.602], [6.933, 7.465, 21.706], [4.086, 7.428, 16.47], [6.935, 2.349, 17.802], [1.683, 0.474, 21.711], [8.232, 5.708, 22.076], [9.598, 2.218, 20.605], [9.409, 2.135, 18.499], [5.786, 2.217, 22.13], [2.978, 9.225, 22.081], [4.181, 5.734, 18.427], [1.904, 2.444, 17.35], [8.098, 4.022, 17.82], [10.263, 9.202, 16.786], [0.088, 1.913, 16.72], [9.077, 0.369, 16.493], [1.1, 0.029, 17.498], [7.845, 0.693, 18.083], [2.933, 3.972, 20.117], [2.983, 5.724, 22.072], [2.98, 2.227, 22.079], [9.6, 5.718, 20.604], [1.531, 5.582, 18.256], [6.852, 5.686, 18.345], [2.654, 6.306, 13.752], [9.596, 9.221, 20.608], [6.932, 0.464, 21.708], [9.309, 7.416, 16.372], [5.789, 5.718, 22.127], [4.35, 5.721, 20.599], [9.395, 5.778, 18.322], [0.212, 3.969, 20.319], [2.447, 5.196, 16.105], [1.252, 7.766, 16.836], [1.688, 3.972, 21.706], [4.346, 9.221, 20.606], [5.785, 9.217, 22.134], [2.933, 0.478, 20.124], [8.934, 6.152, 10.422], [0.816, 2.543, 13.034], [4.574, 3.769, 16.684], [4.142, 0.555, 16.389], [7.08, 4.248, 13.55], [0.229, 5.47, 14.381], [2.249, 9.384, 14.39], [5.394, 9.636, 14.599]]}, "run_times": ["melt and quench of 2 cells with the learned potential PET-MAD, 64 runs (152 atoms): 2,760 to 8,044 s each on 4 vCPUs (AMD EPYC).", "r²SCAN relaxation, 127 runs (152 atoms): 263 to 1,882 s each on 16 vCPUs (AMD EPYC, Intel Xeon).", "HSE06 single point, 4 runs (152 atoms): 665 to 1,235 s each on 16 vCPUs (AMD EPYC, Intel Xeon)."]}